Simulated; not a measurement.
{"material": "amorphous SiO₂/largely crystalline HfO₂ with an oxide layer of 75% Nb and 25% Ta", "family": "dipole layers between amorphous silica and largely crystalline hafnia", "design": {"dopant": "Ta", "codopant": "Nb", "share": 75}, "added_cations_1e14_per_cm2": {"Nb": 5.44, "Ta": 1.81}, "method": "Learned potentials made this structure. NEP89 quenched the two films, and PET-MAD relaxed them, and then, with every mass set to 25 u, melted the middle of the stack at 5000 K, held it at 3200 K for 4.5 ps, cooled it to 1400 K in 9 ps and then to 100 K, and relaxed it. r²SCAN at 500 eV (PAW, Γ point, dipole correction) then relaxed it for up to 12 steps, towards 0.12 eV/Å. Atoms tagged 0 stayed where the potentials put them, and those tagged 2 moved as one body. The undoped stacks' and crystalline oxides' values were calculated beforehand in the DFT code, with the same PAW files. A threshold shift is the vacuum step of a blank, which is the same stack with a layer of HfO₂, less this stack's.", "check_against_measurements": "This method missed its check: for six elements, differences between mean shifts were 0.32 V off, where 0.25 was allowed and predicting no change gives 0.44. That supports a large change's direction, and not its size. The other quantities are unchecked. No measured shift was compared for Nb.", "limits": "There is no silicon channel, gate metal or fixed charge, and the layer was put at the interface by hand. The potentials have no explicit long-range electrostatics. PET-MAD's energies favour large dipoles more than r²SCAN's do, so it probably exaggerates differences between layers. The slab's free faces can set its gap. The melt's height is fixed by an assumed volume for each oxide, which the added thickness mostly repeats.", "note": "This is one small glass. Its step scatters from glass to glass by 0.6 to 1.2 V, depending on the layer, so only the mean of many is a prediction. A state's shares are as the DFT code divides it among the atoms, and another division would give other shares.", "zero_of_the_shifts": "The blank only adds HfO₂ to HfO₂, which should shift nothing, yet its vacuum step lies 0.26 ± 0.05 V from that of the stack with no layer, for an unknown cause. So the zero of these shifts is unsure by about that much, and those from the blank were mostly more negative than the measured ones.", "threshold_shift_of_all_cells_V": {"mean": -0.292, "standard_error": 0.065, "cells": 128, "mean_from_the_stack_with_no_layer": -0.027}, "r2SCAN": {"vacuum_step_hafnia_less_silica_eV": -0.709, "slab_gap_eV": 2.661, "highest_filled_state_shares": {"O": 0.95, "Si": 0.0, "Hf": 0.05, "Ta": 0.0, "Nb": 0.0}, "lowest_empty_state_shares": {"O": 0.32, "Si": 0.01, "Hf": 0.02, "Ta": 0.01, "Nb": 0.64}, "threshold_shift_V": -0.816, "largest_force_left_eV_per_angstrom": 0.429, "dopants": {"Nb": {"effective_coordination_number": 4.69, "oxygen_bond_angstrom": 1.939, "share_of_its_oxygens_on_Si": 0.26, "share_of_its_oxygens_on_Hf": 0.59}, "Ta": {"effective_coordination_number": 5.36, "oxygen_bond_angstrom": 1.961, "share_of_its_oxygens_on_Si": 0.18, "share_of_its_oxygens_on_Hf": 0.45}}, "Si_O_Si_bridges": 43, "oxygens_on_one_Si": 10, "O_O_bonds": 0}, "structure_from_the_learned_potentials": {"cell_angstrom": [10.5, 10.5, 30.0], "elements": "O Si Si O O O Si O O O O Si O Si Si O Si Si O O O Si Si O O O O O O O O O Si O O O Si Si O O O Si O O O O Si O Si O Si O O O O Si O O Si Si O O Si Si O O Si O Si O O O Hf O O Hf O O Hf O O O Hf Hf Hf O O Hf O O Hf O O Hf O O O Hf O O O O O O Hf Hf O O O O O O O O O O O Hf Hf O O O O O O Hf Hf O O Hf O O Hf Hf Hf O O O O Hf O Hf Hf Hf O O O O O Ta O O O O O Nb O O Nb Ta O O O Nb Nb O Nb O O O O Nb", "tags": "1101111001111010111110111011011110010100000000110000011001111100100100001221221122211221221112221111111221112112122212211121221222112222211112211111111111111111111111111111", "positions_angstrom": [[1.524, 2.642, 9.922], [1.751, 8.15, 9.631], [0.545, 3.571, 9.036], [0.025, 2.416, 12.075], [10.21, 4.43, 10.087], [7.896, 2.444, 11.987], [2.362, 4.74, 13.532], [4.433, 6.752, 5.449], [5.133, 9.379, 5.945], [7.537, 8.858, 10.277], [4.852, 5.463, 9.69], [8.776, 5.002, 10.553], [8.421, 10.404, 19.324], [8.955, 9.348, 7.085], [6.41, 0.452, 13.656], [5.259, 4.156, 5.505], [10.16, 8.642, 11.754], [7.325, 8.395, 11.861], [0.495, 8.627, 13.166], [5.637, 2.34, 10.321], [4.046, 3.607, 17.189], [8.358, 6.497, 8.339], [3.389, 10.245, 11.386], [5.903, 4.214, 12.358], [2.292, 3.62, 12.372], [4.256, 7.725, 7.886], [8.77, 6.48, 9.899], [8.915, 4.769, 12.142], [6.817, 6.023, 8.263], [6.95, 9.732, 12.722], [8.814, 7.893, 12.26], [6.334, 7.143, 12.262], [5.801, 0.815, 9.632], [9.848, 2.943, 8.062], [9.446, 10.3, 8.299], [3.66, 9.411, 12.777], [4.066, 5.213, 5.883], [1.57, 2.405, 11.549], [5.896, 3.523, 7.915], [5.955, 1.586, 5.99], [10.474, 4.151, 5.772], [6.244, 3.152, 6.369], [1.408, 8.662, 8.122], [2.59, 8.597, 5.882], [10.284, 9.016, 6.16], [8.441, 7.936, 7.659], [6.288, 2.704, 11.799], [9.707, 10.048, 10.988], [6.064, 0.06, 6.603], [7.864, 3.404, 6.183], [1.165, 8.214, 6.589], [2.559, 4.74, 5.435], [1.379, 4.453, 7.938], [7.438, 0.753, 9.721], [2.476, 1.063, 11.736], [1.242, 4.994, 6.387], [0.971, 6.608, 6.418], [2.567, 6.735, 9.54], [9.196, 3.209, 12.614], [8.577, 10.103, 9.784], [4.806, 10.476, 10.614], [7.373, 4.312, 10.017], [9.262, 3.897, 6.847], [3.867, 6.323, 8.676], [2.563, 9.321, 10.363], [5.434, 0.229, 8.103], [4.122, 8.143, 6.288], [0.493, 7.842, 10.61], [6.134, 4.733, 8.976], [9.126, 5.378, 7.489], [7.634, 10.082, 6.446], [3.843, 5.244, 7.482], [1.852, 4.431, 16.945], [5.617, 7.71, 22.748], [5.616, 10.433, 22.555], [7.411, 1.787, 19.11], [9.116, 7.709, 22.747], [7.368, 5.223, 24.509], [0.604, 7.34, 18.709], [5.293, 7.553, 14.83], [9.119, 10.432, 22.555], [0.366, 2.782, 24.559], [9.116, 3.93, 24.136], [9.28, 5.126, 20.419], [9.216, 10.008, 17.499], [3.866, 5.224, 24.51], [9.115, 2.458, 22.747], [4.078, 7.258, 19.233], [3.866, 8.032, 24.561], [7.366, 2.782, 24.565], [8.855, 8.644, 20.546], [1.916, 3.062, 18.646], [0.56, 8.989, 20.199], [9.118, 9.179, 24.138], [0.367, 8.031, 24.561], [0.367, 10.474, 24.512], [6.984, 1.312, 20.959], [2.363, 4.753, 20.506], [0.858, 6.203, 16.55], [4.899, 6.089, 17.703], [7.077, 9.005, 21.091], [7.495, 9.062, 16.585], [0.754, 1.188, 20.807], [0.366, 5.224, 24.51], [2.117, 3.929, 24.136], [9.206, 5.354, 16.592], [3.684, 6.325, 20.89], [2.485, 8.263, 18.586], [7.366, 10.472, 24.512], [3.816, 1.027, 20.821], [10.465, 3.678, 16.67], [9.118, 5.183, 22.552], [3.908, 3.619, 20.325], [2.117, 10.432, 22.555], [5.617, 5.184, 22.553], [5.617, 2.458, 22.749], [8.959, 3.111, 19.541], [5.617, 3.93, 24.136], [7.366, 6.594, 23.036], [5.548, 0.875, 18.805], [2.44, 4.231, 15.042], [3.953, 8.946, 20.531], [2.117, 2.458, 22.747], [6.129, 3.412, 18.581], [3.867, 2.782, 24.562], [3.866, 1.343, 23.038], [4.072, 2.302, 18.934], [7.367, 8.031, 24.563], [2.116, 5.183, 22.553], [2.117, 9.179, 24.137], [0.291, 6.504, 20.724], [5.809, 8.304, 18.718], [0.366, 6.594, 23.035], [5.618, 9.18, 24.138], [0.365, 1.343, 23.036], [2.116, 7.71, 22.745], [3.866, 10.473, 24.513], [2.75, 10.437, 15.444], [10.484, 1.021, 18.184], [2.247, 10.071, 20.467], [0.513, 3.916, 20.703], [7.366, 1.344, 23.038], [3.866, 6.594, 23.035], [5.63, 10.159, 20.496], [7.959, 1.263, 17.214], [9.232, 8.16, 18.571], [9.712, 5.648, 18.5], [5.361, 10.345, 14.709], [1.09, 5.79, 13.471], [0.282, 2.334, 19.422], [7.996, 6.609, 20.748], [2.368, 7.91, 15.054], [3.67, 5.698, 13.162], [9.292, 3.295, 14.208], [2.723, 0.454, 18.492], [2.438, 9.7, 17.101], [2.219, 5.732, 18.716], [9.428, 6.814, 15.128], [8.794, 2.054, 15.646], [3.989, 9.024, 14.631], [0.636, 9.026, 17.099], [4.232, 8.862, 16.726], [7.739, 3.872, 16.492], [0.65, 7.257, 14.539], [5.5, 5.755, 13.415], [5.63, 1.587, 12.79], [5.828, 4.534, 17.048], [7.553, 1.232, 14.493], [9.902, 0.652, 15.698], [7.211, 6.278, 16.901], [5.69, 4.888, 15.034], [6.157, 7.899, 16.885]]}, "structure_after_r2SCAN": {"cell_angstrom": [10.5, 10.5, 30.0], "elements": "O Si Si O O O Si O O O O Si O Si Si O Si Si O O O Si Si O O O O O O O O O Si O O O Si Si O O O Si O O O O Si O Si O Si O O O O Si O O Si Si O O Si Si O O Si O Si O O O Hf O O Hf O O Hf O O O Hf Hf Hf O O Hf O O Hf O O Hf O O O Hf O O O O O O Hf Hf O O O O O O O O O O O Hf Hf O O O O O O Hf Hf O O Hf O O Hf Hf Hf O O O O Hf O Hf Hf Hf O O O O O Ta O O O O O Nb O O Nb Ta O O O Nb Nb O Nb O O O O Nb", "tags": "1101111001111010111110111011011110010100000000110000011001111100100100001221221122211221221112221111111221112112122212211121221222112222211112211111111111111111111111111111", "positions_angstrom": [[1.467, 2.544, 9.853], [1.766, 8.154, 9.618], [0.545, 3.571, 9.036], [0.126, 2.477, 12.153], [10.239, 4.42, 10.108], [8.021, 2.495, 11.907], [2.467, 4.75, 13.262], [4.433, 6.752, 5.449], [5.133, 9.379, 5.945], [7.626, 8.806, 10.137], [4.852, 5.46, 9.686], [8.798, 5.013, 10.527], [8.771, 9.99, 18.886], [8.955, 9.348, 7.085], [6.566, 0.378, 13.518], [5.259, 4.156, 5.505], [10.198, 8.644, 11.746], [7.384, 8.329, 11.704], [0.543, 8.604, 13.141], [5.698, 2.331, 10.26], [4.202, 3.202, 16.751], [8.358, 6.497, 8.339], [3.423, 10.245, 11.321], [5.964, 4.172, 12.156], [2.402, 3.693, 12.047], [4.256, 7.725, 7.886], [8.81, 6.485, 9.88], [8.936, 4.838, 12.123], [6.817, 6.023, 8.263], [6.963, 9.672, 12.503], [8.854, 7.88, 12.208], [6.4, 7.064, 12.015], [5.839, 0.807, 9.606], [9.848, 2.943, 8.062], [9.446, 10.3, 8.299], [3.765, 9.361, 12.646], [4.066, 5.213, 5.883], [1.618, 2.397, 11.475], [5.896, 3.523, 7.915], [5.955, 1.586, 5.99], [10.474, 4.151, 5.772], [6.244, 3.152, 6.369], [1.408, 8.662, 8.122], [2.59, 8.597, 5.882], [10.284, 9.016, 6.16], [8.441, 7.936, 7.659], [6.399, 2.662, 11.717], [9.731, 10.059, 10.992], [6.064, 0.06, 6.603], [7.864, 3.404, 6.183], [1.165, 8.214, 6.589], [2.559, 4.74, 5.435], [1.379, 4.453, 7.938], [7.469, 0.731, 9.727], [2.514, 1.056, 11.702], [1.242, 4.994, 6.387], [0.971, 6.608, 6.418], [2.573, 6.735, 9.538], [9.269, 3.294, 12.593], [8.624, 10.099, 9.77], [4.835, 10.487, 10.569], [7.421, 4.309, 9.96], [9.262, 3.897, 6.847], [3.867, 6.323, 8.676], [2.582, 9.346, 10.298], [5.434, 0.229, 8.103], [4.122, 8.143, 6.288], [0.512, 7.854, 10.588], [6.134, 4.733, 8.976], [9.126, 5.378, 7.489], [7.634, 10.082, 6.446], [3.843, 5.244, 7.482], [2.029, 3.952, 16.552], [5.799, 7.181, 22.232], [5.798, 9.904, 22.038], [7.514, 1.306, 18.641], [9.298, 7.18, 22.23], [7.55, 4.694, 23.993], [0.716, 6.715, 18.317], [5.542, 7.357, 14.574], [9.301, 9.904, 22.039], [0.548, 2.254, 24.043], [9.299, 3.401, 23.62], [9.434, 4.531, 19.919], [9.433, 9.513, 17.039], [4.048, 4.695, 23.994], [9.297, 1.93, 22.23], [4.12, 6.835, 18.739], [4.048, 7.503, 24.045], [7.548, 2.253, 24.049], [9.035, 8.191, 20.114], [2.126, 2.492, 18.146], [0.738, 8.391, 19.853], [9.3, 8.65, 23.622], [0.549, 7.502, 24.045], [0.55, 9.945, 23.996], [7.158, 0.782, 20.454], [2.521, 4.216, 20.029], [0.939, 5.698, 16.184], [5.075, 5.722, 17.295], [7.253, 8.525, 20.58], [7.655, 8.712, 16.227], [0.882, 0.677, 20.269], [0.548, 4.695, 23.994], [2.299, 3.4, 23.62], [9.278, 4.932, 16.071], [3.838, 5.812, 20.358], [2.474, 7.8, 18.028], [7.548, 9.943, 23.996], [4.032, 0.506, 20.348], [10.612, 3.042, 16.423], [9.3, 4.654, 22.036], [4.033, 3.063, 19.923], [2.3, 9.903, 22.039], [5.799, 4.655, 22.037], [5.799, 1.93, 22.233], [9.153, 2.533, 18.998], [5.799, 3.401, 23.62], [7.548, 6.066, 22.52], [5.748, 0.327, 18.292], [2.587, 3.989, 14.661], [4.032, 8.432, 20.06], [2.299, 1.929, 22.231], [6.197, 2.9, 18.223], [4.049, 2.254, 24.046], [4.048, 0.814, 22.522], [4.257, 1.781, 18.505], [7.549, 7.502, 24.047], [2.298, 4.654, 22.037], [2.299, 8.65, 23.621], [0.529, 5.845, 20.216], [5.927, 7.898, 18.371], [0.548, 6.065, 22.519], [5.8, 8.651, 23.622], [0.547, 0.814, 22.52], [2.298, 7.181, 22.229], [4.049, 9.944, 23.997], [2.928, 10.283, 15.189], [11.096, 0.225, 17.609], [2.362, 9.565, 19.982], [0.689, 3.304, 20.095], [7.548, 0.815, 22.522], [4.048, 6.066, 22.519], [5.746, 9.612, 19.985], [8.396, 0.862, 16.843], [9.467, 7.703, 18.111], [9.795, 5.111, 18.018], [5.569, 10.222, 14.602], [1.231, 5.798, 13.335], [0.443, 1.744, 18.807], [8.245, 6.102, 20.225], [2.636, 7.727, 14.826], [3.782, 5.71, 12.938], [9.346, 3.468, 14.202], [3.012, -0.058, 18.12], [2.426, 9.354, 16.664], [2.416, 5.211, 18.225], [9.515, 6.612, 14.873], [9.214, 1.732, 15.37], [4.216, 8.865, 14.437], [0.649, 8.452, 16.223], [4.374, 8.622, 16.451], [7.78, 3.484, 16.246], [0.724, 7.232, 14.503], [5.598, 5.69, 13.207], [5.767, 1.564, 12.733], [5.951, 4.122, 16.67], [7.841, 1.077, 14.203], [10.239, 0.325, 15.135], [7.412, 5.931, 16.514], [5.763, 4.662, 14.756], [6.335, 7.526, 16.554]]}, "run_times": ["melt and quench of 2 cells with the learned potential PET-MAD, 64 runs (172 atoms): 2,526 to 6,703 s each on 4 vCPUs (AMD EPYC, Intel Xeon).", "r²SCAN relaxation, 128 runs (172 atoms): 105 to 1,336 s each on 16 vCPUs (AMD EPYC, Intel Xeon).", "HSE06 single point, 4 runs (172 atoms): 536 to 884 s each on 16 vCPUs (AMD EPYC)."]}